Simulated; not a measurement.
{"molecule": "FeOBr", "what": "The cross section and rate for the ionisation of bromooxoiron by electrons, with its polarisability, in the gas", "formula": "BrFeO", "about": "Each species is calculated as one molecule in vacuum, in its lowest form found. Molecules are chosen to fill series, and some have never been made.", "series": ["The ions of MOBr, in the gas", "The ions of Fe(O)X, in the gas", "The ions of FeOBrₙ, in the gas"], "method": {"structure": "The lowest form found of the neutral, a sextet, from starts that the learned potential OrbMol-v2 proposed. It was relaxed in ωB97X-D3(BJ), in PySCF.", "cross_section": "The binary-encounter-Bethe (BEB) model of Kim and Rudd (Phys. Rev. A 50, 3954), a formula with no fitted constant, on the binding and kinetic energies of Hartree–Fock orbitals from PySCF 2.15.1. Those are in def2-TZVP. The level with the largest share (91%) of the orbital that ωB97X-D3(BJ)'s ion lacks is moved to ωB97M-V's vertical ionisation energy, as is any that lies above that, and the others keep Hartree–Fock's energies, which are often too deep. The rates depend strongly on those levels, so they're rougher than the peak. It's the total over all the ions that a collision gives, but leaves out excitation followed by autoionisation. Orbitals of like energies are listed together. Atoms beyond Ne have that basis uncontracted, and SBKJC core potentials, after Huo and Kim (Chem. Phys. Lett. 319, 576). Ionisation from those cores is left out.", "on_G₀W₀'s_levels": "The same sum, on ωB97X-D3(BJ)'s orbitals in that basis, with their binding energies from PySCF's G₀W₀ (density-fitted, by analytic continuation), and with no level moved. Each estimates a band of the photoelectron spectrum, without spin–orbit coupling, though beyond about 20 eV a real band often breaks up into satellites. Levels that DFT puts deeper than 40 eV only keep DFT's energies, and are marked so. A level's make-up is Löwdin's, in the free atoms' orbitals. Each spin has levels of its own, which only roughly stand for the ion's multiplets.", "dipole_and_polarisability": "ωB97M-V without its VV10 term, in PySCF, with all electrons in x2c-TZVPPall and diffuse functions. The polarisability is the electronic part alone, from the dipole in small static fields."}, "checks_against_measurements": ["On 1 measured peak cross section of a transition metal's compound, BEB on Hartree–Fock's levels is off by 0.30 Å² (2.0%), but that is too few to judge. BEB on G₀W₀'s levels is off by 9.7%.", "The rates, and the cross sections away from the peak, aren't checked.", "On 23 measured first photoelectron bands of transition metals' compounds (mostly closed shells), G₀W₀ is off by a mean of 0.25 eV (2.6%) and at most 0.7 eV, which passes the limit of 5% that was set beforehand. Their deeper levels aren't checked.", "On 16 measured polarisabilities (of hydrides, halides, three metallocenes and OsO4), ωB97M-V is off by a mean of 0.31 Å³ (3.6%), which passes the limit of 6% that was set beforehand, as do its trends. It had no case like this one, so this counts as unchecked."], "doubts": ["Some of these results are doubtful; see the notes after them."], "vertical_ionisation_energy_eV": {"ωB97M-V": 10.62, "PBE0-D3(BJ)": 10.53, "r²SCAN-D4": 10.29, "B2GP-PLYP-D3(BJ)": 10.63, "CCSD(T)": 10.67}, "Hartree–Fock_orbitals_[binding_eV,kinetic_eV,electrons]": [[10.8, 37.4, 1], [11.1, 23.2, 2, "moved to the ionisation energy"], [11.2, 17.5, 1], [12.3, 22.0, 1], [12.3, 25.8, 1], [13.1, 57.0, 1], [13.7, 85.1, 1], [13.7, 139.5, 1], [14.1, 76.2, 1], [14.7, 63.5, 1], [15.7, 106.8, 1], [19.9, 158.5, 2], [20.7, 198.2, 2], [21.1, 186.8, 1], [27.3, 14.7, 2], [31.6, 79.6, 1], [36.0, 84.2, 1], [70.2, 103.1, 2], [71.0, 101.2, 1], [82.6, 105.5, 2], [84.3, 105.6, 1], [112.0, 55.8, 1], [122.7, 56.9, 1], [559.6, 794.5, 2]], "BEB_cross_section_Å²": {"12 eV": 0.302, "15 eV": 1.41, "20 eV": 3.24, "30 eV": 5.62, "50 eV": 7.57, "70 eV": 8.01, "100 eV": 7.89, "200 eV": 6.52, "500 eV": 4.05, "1000 eV": 2.53}, "its_peak": {"eV": 76, "Å²": 8.03}, "BEB_rate_coefficient_for_Maxwellian_electrons_m³_per_s": {"kT = 2 eV": {"value": 2e-16, "with_the_methods'_highest_and_lowest_ionisation_energies": [2e-16, 2.2e-16]}, "kT = 3 eV": {"value": 1.7e-15, "with_the_methods'_highest_and_lowest_ionisation_energies": [1.7e-15, 1.9e-15]}, "kT = 5 eV": {"value": 1.1e-14, "with_the_methods'_highest_and_lowest_ionisation_energies": [1.1e-14, 1.2e-14]}, "kT = 10 eV": {"value": 5.8e-14, "with_the_methods'_highest_and_lowest_ionisation_energies": [5.7e-14, 5.9e-14]}}, "on_G₀W₀'s_levels": {"G₀W₀_levels_[binding_eV,kinetic_eV,electrons,make-up]": [[10.7, 44.2, 2, "82% Br 4p"], [10.8, 28.1, 2, "78% Br 4p"], [11.6, 45.6, 1, "55% Br 4p, 36% O 2p"], [11.7, 75.9, 1, "65% O 2p"], [12.0, 83.2, 2, "41% Fe 3d, 41% O 2p"], [12.1, 73.2, 2, "72% O 2p"], [12.2, 38.7, 1, "66% Br 4p, 20% Fe 4s"], [13.4, 63.2, 1, "38% O 2p, 33% Br 4p"], [15.9, 147.7, 1, "64% Fe 3d, 22% O 2p"], [15.9, 169.7, 2, "85% Fe 3d"], [16.2, 203.4, 2, "99% Fe 3d"], [23.8, 14.9, 2, "94% Br 4s"], [27.4, 81.8, 1, "87% O 2s"], [29.4, 85.1, 1, "88% O 2s"], [64.4, 102.8, 3, "99% Fe 3p", "DFT's"], [70.2, 105.1, 3, "100% Fe 3p", "DFT's"], [100.0, 55.8, 1, "99% Fe 3s", "DFT's"], [105.4, 56.6, 1, "99% Fe 3s", "DFT's"], [523.4, 793.9, 2, "100% O 1s", "DFT's"]], "BEB_cross_section_Å²": {"12 eV": 0.274, "15 eV": 1.52, "20 eV": 3.46, "30 eV": 6.04, "50 eV": 8.25, "70 eV": 8.83, "100 eV": 8.79, "200 eV": 7.38, "500 eV": 4.61, "1000 eV": 2.88}, "its_peak": {"eV": 82, "Å²": 8.89}, "BEB_rate_coefficient_for_Maxwellian_electrons_m³_per_s": {"kT = 2 eV": 2.1e-16, "kT = 3 eV": 1.8e-15, "kT = 5 eV": 1.2e-14, "kT = 10 eV": 6.2e-14}, "agreement": "Its first level, at 10.74 eV, is within 1% of ωB97M-V's vertical ionisation energy without its spin–orbit shift. Its peak is 11% above that on Hartree–Fock's levels, and its rate at kT = 3 eV is 6% above theirs."}, "in_ωB97M-V": {"dipole_moment_D": 0.58, "mean_polarisability_Å³": 8.47}, "atoms_in_ωB97X-D3(BJ)_Å": "Fe 0.000 0.000 0.000; O 1.513 -0.136 0.597; Br -2.129 0.182 -0.858", "notes_on_the_results": {"doubts": ["In ωB97M-V, FeOBr⁺ at the neutral's structure is a mixture of spins (⟨S²⟩ is 6.86, against 6.00 for a pure quintet), and no energy is corrected for that."]}, "run_times": ["ωB97X-D3(BJ) relaxations of a neutral species, with its vibrations, and its single points in four functionals and with spin–orbit coupling, and its ions at that structure, its Hartree–Fock orbitals and its dipole in small fields, in PySCF (3 atoms): 989 s on 4 vCPUs (AMD EPYC).", "ωB97X-D3(BJ) single points of a neutral and its cation, with the neutral's Hartree–Fock orbitals and G0W0 levels, in PySCF (3 atoms): 38 s on 4 vCPUs (AMD EPYC)."]}